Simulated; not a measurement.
{"formula": "CaMgF4", "space_group": "C2/c", "property": "infrared spectrum", "method": {"name": "r²SCAN, from the harmonic vibrations at Γ and the Born charges", "program": "dft", "known_error": "In our tests of r²SCAN on 200 measured infrared and Raman lines of 41 crystals, half of the frequencies were within 1.6% and nine in ten within 7%, soft ones worst, but no intensity was compared with a measurement."}, "notes": ["By symmetry, the optical modes are 8Ag + 10Bg, seen in Raman spectra alone; and 7Au + 8Bu, seen in infrared spectra alone.", "Only a few kinds of bond are examined in naming a mode's motion, so it may also stretch others.", "The lines are at their harmonic, transverse frequencies. Stability away from Γ wasn't calculated. Intensities are areas, averaged over directions and for a mole of the formula as it's written. A relative one has the largest as 100, and is null where symmetry forbids the line. Brackets give the direction of the field that is absorbed. Only the main shares of the kinetic energy are given.", "The remaining notes are on the crystal's structure and ground state.", "The gap of a halide in r²SCAN is typically 25 to 35% too narrow, by our tests."], "caution": "Some of these results are doubtful; see the notes after them.", "structure": {"cell": {"a": 6.907, "b": 10.84, "c": 5.081, "beta": 129.5}, "sites": [["Ca", "4e", 0, 0.1375, 0.25], ["Mg", "4e", 0, 0.5882, 0.25], ["F", "8f", 0.1494, 0.2907, 0.6493], ["F", "8f", 0.238, 0.4711, 0.2339]], "relaxed_in": "r²SCAN", "starting_structure": "a calculated one from the Alexandria database"}, "values": {"infrared_active_lines": 15, "strongest_line_cm-1": 454, "its_intensity_km_per_mol": 263, "total_intensity_km_per_mol": 1630, "highest_polar_longitudinal_frequency_cm-1": 584, "lines": [{"frequency_cm-1": 126, "symmetry": "Bu (⊥ b)", "relative_intensity": 23, "raman_active": false, "kinetic_energy": "F 88%"}, {"frequency_cm-1": 152, "symmetry": "Ag", "relative_intensity": null, "raman_active": true, "kinetic_energy": "F 66%, Mg 17%, Ca 17%"}, {"frequency_cm-1": 156, "symmetry": "Ag", "relative_intensity": null, "raman_active": true, "kinetic_energy": "F 95%"}, {"frequency_cm-1": 159, "symmetry": "Bg", "relative_intensity": null, "raman_active": true, "kinetic_energy": "Ca 58%, F 33%"}, {"frequency_cm-1": 164, "symmetry": "Au (∥ b)", "relative_intensity": 14, "raman_active": false, "kinetic_energy": "F 82%, Ca 17%"}, {"frequency_cm-1": 170, "symmetry": "Bu (⊥ b)", "relative_intensity": 41, "raman_active": false, "kinetic_energy": "F 84%"}, {"frequency_cm-1": 183, "symmetry": "Bg", "relative_intensity": null, "raman_active": true, "kinetic_energy": "F 85%"}, {"frequency_cm-1": 198, "symmetry": "Au (∥ b)", "relative_intensity": 19, "raman_active": false, "kinetic_energy": "F 91%"}, {"frequency_cm-1": 211, "symmetry": "Ag", "relative_intensity": null, "raman_active": true, "kinetic_energy": "F 93%"}, {"frequency_cm-1": 224, "symmetry": "Bg", "relative_intensity": null, "raman_active": true, "kinetic_energy": "Ca 57%, Mg 29%"}, {"frequency_cm-1": 237, "symmetry": "Au (∥ b)", "relative_intensity": 25, "raman_active": false, "kinetic_energy": "Ca 47%, F 39%"}, {"frequency_cm-1": 243, "symmetry": "Bu (⊥ b)", "relative_intensity": 8, "raman_active": false, "kinetic_energy": "F 78%"}, {"frequency_cm-1": 245, "symmetry": "Ag", "relative_intensity": null, "raman_active": true, "kinetic_energy": "F 53%, Ca 40%"}, {"frequency_cm-1": 256, "symmetry": "Bg", "relative_intensity": null, "raman_active": true, "kinetic_energy": "F 80%"}, {"frequency_cm-1": 271, "symmetry": "Bu (⊥ b)", "relative_intensity": 40, "raman_active": false, "kinetic_energy": "Ca 56%, F 31%"}, {"frequency_cm-1": 294, "symmetry": "Bg", "relative_intensity": null, "raman_active": true, "kinetic_energy": "F 73%, Ca 20%"}, {"frequency_cm-1": 305, "symmetry": "Ag", "relative_intensity": null, "raman_active": true, "kinetic_energy": "F 73%"}, {"frequency_cm-1": 308, "symmetry": "Bg", "relative_intensity": null, "raman_active": true, "kinetic_energy": "F 39%, Ca 32%, Mg 29%"}, {"frequency_cm-1": 310, "symmetry": "Bu (⊥ b)", "relative_intensity": 54, "raman_active": false, "kinetic_energy": "F 85%"}, {"frequency_cm-1": 323, "symmetry": "Bu (⊥ b)", "relative_intensity": 60, "raman_active": false, "kinetic_energy": "Ca 46%, F 44%"}, {"frequency_cm-1": 335, "symmetry": "Au (∥ b)", "relative_intensity": 87, "raman_active": false, "kinetic_energy": "F 72%, Mg 25%"}, {"frequency_cm-1": 346, "symmetry": "Bg", "relative_intensity": null, "raman_active": true, "kinetic_energy": "F 89%"}, {"frequency_cm-1": 353, "symmetry": "Bg", "relative_intensity": null, "raman_active": true, "kinetic_energy": "F 51%, Mg 43%"}, {"frequency_cm-1": 372, "symmetry": "Ag", "relative_intensity": null, "raman_active": true, "kinetic_energy": "F 67%, Ca 22%"}, {"frequency_cm-1": 393, "symmetry": "Au (∥ b)", "relative_intensity": 3, "raman_active": false, "kinetic_energy": "F 85%"}, {"frequency_cm-1": 400, "symmetry": "Bu (⊥ b)", "relative_intensity": 90, "raman_active": false, "kinetic_energy": "Mg 67%, F 30%", "motion": "stretches Mg–F"}, {"frequency_cm-1": 403, "symmetry": "Ag", "relative_intensity": null, "raman_active": true, "kinetic_energy": "F 87%", "motion": "stretches Mg–F"}, {"frequency_cm-1": 423, "symmetry": "Au (∥ b)", "relative_intensity": 5, "raman_active": false, "kinetic_energy": "F 95%", "motion": "stretches Mg–F"}, {"frequency_cm-1": 437, "symmetry": "Bg", "relative_intensity": null, "raman_active": true, "kinetic_energy": "F 85%", "motion": "stretches Mg–F"}, {"frequency_cm-1": 450, "symmetry": "Au (∥ b)", "relative_intensity": 51, "raman_active": false, "kinetic_energy": "F 82%, Mg 18%", "motion": "stretches Mg–F"}, {"frequency_cm-1": 454, "symmetry": "Bu (⊥ b)", "relative_intensity": 100, "raman_active": false, "kinetic_energy": "F 53%, Mg 47%", "motion": "stretches Mg–F"}, {"frequency_cm-1": 485, "symmetry": "Bg", "relative_intensity": null, "raman_active": true, "kinetic_energy": "Mg 50%, F 49%", "motion": "stretches Mg–F"}, {"frequency_cm-1": 499, "symmetry": "Ag", "relative_intensity": null, "raman_active": true, "kinetic_energy": "F 67%, Mg 32%", "motion": "stretches Mg–F"}]}, "ground_state": {"method": "r²SCAN", "program": "dft", "energy_above_hull_meV_per_atom": 36, "magnetic_order": "none"}, "notes_on_the_results": {"notes": ["The second strongest line, at 400 cm⁻¹, is 90% as strong as the strongest, so a small error could make them change places.", "The Born charges, as means over directions and each element's atoms, are 2.32 for Ca, 2.03 for Mg and −1.09 for F.", "The remaining notes are on the crystal's structure and ground state.", "Learned potentials relaxed some other structures of this formula and put them higher, and DFT didn't calculate them, so one may still be lower."]}, "run_times": {"this_property": ["r²SCAN DFPT Γ-point phonons, permittivity and Born charges with their ground state (12 atoms, 75 k-points, further k-points of its own for the field's response): 17 s on 16 vCPUs (AMD EPYC)."]}}